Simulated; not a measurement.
{"formula": "Co(BC4N4)2·2H2O", "space_group": "C2", "property": "relaxed structure and formation energy", "method": {"name": "r²SCAN+rVV10", "program": "dft", "known_error": "On molecular and organic crystals with hydrogen in our tests, none with a Hubbard U, it put 14 formation energies 0.1 eV per atom below their measured enthalpies, and made volumes 5% too small, on average. Its competing phases and elements may have used any of our builds. Put on one zero, their energies agreed within 0.13 meV per atom in nine of ten, but about one magnetic run in fifty ended in another state."}, "notes": ["A learned potential took the relaxation's first steps, and DFT finished it. No distortion of lower symmetry was looked for, except any that an order of spins or orbitals brings, so the crystal may be unstable against one.", "The hull is built from a list of measured and predicted phases of these elements, in the same method. Most of those were relaxed by a learned potential and then loosely by DFT, which in a few left the potential's cell as it was.", "In our tests the cohesive energies of 22 transition metals missed by 0.4 eV per atom on average, and a compound carries its elements' errors in proportion.", "A label such as B1 counts that element's sites, in the structure's order.", "Our list of phases has no other structure of this formula, so none was compared.", "Without a U, the gap in r²SCAN+rVV10 of a compound with moments on an open d shell can be several times too narrow.", "r²SCAN+rVV10 can choose the wrong magnetic order, or give one to a crystal that really has none."], "caution": "Some of these results are doubtful; see the notes after them.", "structure": {"cell": {"a": 15.045, "b": 12.2, "c": 9.134, "beta": 127.35}, "sites": [["Co", "4c", 0.2484, 0, 0.3772], ["B", "2a", 0, 0.714, 0], ["B", "2b", 0, 0.7811, 0.5], ["B", "4c", 0.0376, 0.251, 0.7837], ["C", "4c", 0.0423, 0.1592, 0.2323], ["C", "4c", 0.0428, 0.3422, 0.3624], ["C", "4c", 0.052, 0.6406, 0.9266], ["C", "4c", 0.0543, 0.8535, 0.6787], ["C", "4c", 0.093, 0.7034, 0.5256], ["C", "4c", 0.0938, 0.7931, 0.1566], ["C", "4c", 0.1107, 0.3026, 0.9833], ["C", "4c", 0.113, 0.198, 0.7358], ["O", "4c", 0.2384, 0.0157, 0.1404], ["O", "4c", 0.2472, 0.9945, 0.5963], ["N", "4c", 0.0917, 0.5892, 0.8743], ["N", "4c", 0.096, 0.9025, 0.8132], ["N", "4c", 0.1066, 0.0961, 0.2559], ["N", "4c", 0.1082, 0.4039, 0.4695], ["N", "4c", 0.1574, 0.6421, 0.5445], ["N", "4c", 0.1574, 0.8573, 0.26], ["N", "4c", 0.1608, 0.3412, 0.1277], ["N", "4c", 0.1649, 0.1562, 0.6973], ["H", "4c", 0.1897, 0.9705, 0.0302], ["H", "4c", 0.1984, 0.5392, 0.8568], ["H", "4c", 0.2209, 0.0544, 0.6327], ["H", "4c", 0.2212, 0.4365, 0.3102]], "relaxed_in": "r²SCAN+rVV10", "before_relaxation": {"source": "a calculated one from the Open Quantum Materials Database", "space_group": "I-42d", "cell": {"a": 12.067, "c": 9.1}, "sites": [["Co", "4a", 0, 0, 0], ["B", "8d", 0.287, 0.25, 0.125], ["C", "16e", 0.1404, 0.1956, 0.5005], ["C", "16e", 0.1583, 0.7078, 0.3093], ["O", "8c", 0, 0, 0.2238], ["N", "16e", 0.0921, 0.1522, 0.4062], ["N", "16e", 0.0948, 0.6428, 0.2678], ["H", "16e", 0.0352, 0.0571, 0.2873]]}}, "values": {"formation_energy_eV_per_atom": -0.061, "energy_above_hull_meV_per_atom": 466, "cohesive_energy_eV_per_atom": 5.37, "band_gap_eV": 1.62, "gap_is_direct": true, "least_direct_gap_eV": 1.62, "density_g_per_cm3": 1.62, "volume_Å3_per_atom": 13.33, "magnetic_order": "ferromagnetic", "kind_of_order_is_decided_in_this_method": false, "net_moment_μB_per_formula_unit": 3.0, "dimensions_of_bonding": 3, "is_polar": true, "nearest_neighbours_Å": {"O–H": 0.98, "C–N": 1.15, "B–C": 1.58, "Co–O": 2.01}, "neighbours": {"Co": "2 O at 2.01 and 2.08 Å and 4 N (3 at 2.07 and 1 at 2.08 Å) [CoO₂N₄ octahedron, angles 83 to 98°]", "B1, B2 and B3": "4 C at 1.58 to 1.59 Å", "C1, C2, C3, C4, C5, C6, C7 and C8": "1 N at 1.15 Å and 1 B at 1.58 to 1.59 Å (N–C–B 174 to 178°)", "O1 and O2": "2 H at 0.98 Å (108 to 109° apart) and 1 Co at 2.01 to 2.08 Å", "N1, N2, N7 and N8": "1 C at 1.15 Å", "N3, N4, N5 and N6": "1 C at 1.15 Å and 1 Co at 2.07 to 2.08 Å (C–N–Co 159 to 163°)", "H1, H2, H3 and H4": "1 O at 0.98 Å, facing 1 N at 1.77 to 1.81 Å (O–H···N 173 to 175°)"}, "lowest_mixture_of_other_formulas": [{"formula": "C", "share_of_atoms": 0.272}, {"formula": "C3H6N6", "space_group": "P2_1/c", "share_of_atoms": 0.24, "formation_energy_eV_per_atom": -0.23}, {"formula": "NH4B3O5", "space_group": "C2/c", "share_of_atoms": 0.208, "formation_energy_eV_per_atom": -1.793, "structure_is_from": "the Materials Project"}, {"formula": "N2", "space_group": "P4_2/mnm", "share_of_atoms": 0.176, "formation_energy_eV_per_atom": -0.047, "structure_is_from": "the Materials Project"}, {"formula": "BN", "space_group": "P6_3/mmc", "share_of_atoms": 0.064, "formation_energy_eV_per_atom": -1.409, "structure_is_from": "the Materials Project"}, {"formula": "Co", "share_of_atoms": 0.04}], "energy_above_that_mixture_meV_per_atom": 466}, "notes_on_the_results": {"notes": ["The crystal's relaxation began in space group I-42d with 50 atoms in the primitive cell, and didn't keep that symmetry.", "The formation energy is relative to ferromagnetic fcc Co (lower in r²SCAN+rVV10 than its usual form), α-rhombohedral B, graphite, O₂ molecules, N₂ molecules and H₂ molecules.", "The magnetic order is undecided, since the lowest states are too close to rank with confidence.", "The band gap is direct, at a point near k = (0.62, 0, −0.56). Both edges of the gap belong to the minority spin. The valence bands are as high at a point near k = (0.36, 0.02, −0.36), to within 0.01 eV. The conduction bands are as low at the zone-boundary point k = (0, 1, 0), to within 0.01 eV. Here k is in the reciprocal axes of the conventional cell."]}, "run_times": {"relaxation_and_ground_state": ["The learned potential PET-OMat, first guess at the structure, which DFT may not use (50 atoms): 13 s on 4 vCPUs (AMD EPYC).", "r²SCAN+rVV10 single point, 7 runs (50 atoms, spin-polarised): from 29 s (3×3×3 k-mesh, light settings) to 2.5 min (160 k-points) on 16 vCPUs, summing to 8.8 min.", "r²SCAN+rVV10 relaxation (50 atoms, 4×4×4 k-mesh, spin-polarised, 8 steps): 5.5 min on 16 vCPUs (AMD EPYC).", "r²SCAN+rVV10 single point, 14 runs: from 9 s (50 atoms, 45 k-points, light settings) to 4.2 min (100 atoms, 30 k-points, spin-polarised) on 16 vCPUs, summing to 17 min.", "r²SCAN+rVV10 relaxation, 2 runs (spin-polarised): 62 s (50 atoms, 3×3×3 k-mesh, 9 steps) and 3.0 min (100 atoms, 9 k-points, 10 steps) on 16 vCPUs.", "r²SCAN+rVV10 single point with band energies, 2 runs (50 atoms, 60 k-points, spin-polarised): 1.8 min (bands at 70 k-points) and 3.4 min (bands at 44 k-points) on 16 vCPUs.", "Together these used 11 vCPU-hours."]}}